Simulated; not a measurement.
{"material": "amorphous Ta₂Zr₂O₉ on GaN", "family": "amorphous insulators on GaN and silicon carbide", "design": {"channel": "GaN", "host": "Zr", "guest": "Ta", "share": 0.5, "nitrogen": 0}, "what": "one cell of amorphous Ta₂Zr₂O₉", "formula": "Ta16Zr16O72", "method": "Quenched from the melt with the learned potential PET-MAD, which also gave the vibrations, and relaxed with its cell in r²SCAN (our DFT code). The gap with vibrations is from one snapshot, so its difference from the gap at rest is noisy. A gap is at Γ. It passes over one filled level for every 20 anions, and up to as many empty ones that are spread over fewer than ten atoms. The optical permittivity is from r²SCAN in VASP.", "check_against_measurements": {"summary": "Barriers for holes were compared with 18 photoemission values from three groups, mostly of simple oxides on GaN. A change of insulator within one group's values was 0.63 eV off, against 1.03 eV for predicting no change, but among the metal oxides alone it was hardly better than predicting no change. Barriers for electrons failed the same check (1.6 eV off, no better than no change), and oxynitrides, the interface's own dipole and the other properties are unchecked.", "properties": {"barrier for holes": {"bar": "missed, with an error in a change of 0.63 eV, where 0.5 was allowed and predicting no change gives 1.03", "least_change_taken_as_resolved": "0.65 eV"}}, "failed": {"barrier for electrons": "an error in a change of 1.63 eV, against a bar of 0.50 and 1.60 for predicting no change"}}, "known_limit": "Against 12 measured cases on GaN and SiC, ten of this method's conduction edges were within about 0.8 eV, as often high as low. MgO's was about 3 eV too low, and that of an oxide of Al and Ti 1.5 eV too high. So a change in the barrier for electrons between insulators was no better than predicting none.", "caveats": ["By our own rule, a cell is partly crystallised if its cations' strongest Bragg peak is over half a perfect crystal's. Glassy ones have 0.15 to 0.4 of it, and some lie between.", "The hybrid's gaps of these glasses can miss those of real films by about 2 eV either way. Silica's is 9.9 eV against a measured 8.9 (Afanas'ev and Stesmans, 2000), and MgO's barriers on GaN are 2.3 eV for holes and 0.1 for electrons, against a measured 1.2 and 2.8 (Supardan and colleagues, 2019)."], "quench_ps": 13.8, "partly_crystallised": false, "density_g_cm3": 6.492, "optical_permittivity_zz": 4.305, "gap_ev": {"r2scan": 4.07, "hse06": 5.152, "dielectric_dependent_pbe0": 5.756, "dielectric_dependent_pbe0_with_vibrations": 5.363}, "cations": {"Ta": {"anions_around": 5.875, "median_bond_angstrom": 1.976}, "Zr": {"anions_around": 6.688, "median_bond_angstrom": 2.16}}, "largest_force_left_ev_angstrom": 0.027, "structure_from_learned_potential": {"lattice_angstrom": [[11.232, 0.0, 0.0], [0.0, 11.232, 0.0], [0.0, 0.0, 11.232]], "sites_fractional": [["O", 0.2687, 0.8762, 0.5114], ["Ta", 0.957, 0.961, 0.9737], ["Zr", 0.7288, 0.7649, 0.0787], ["O", 0.5184, 0.974, 0.8744], ["Ta", 0.4968, 0.6243, 0.9505], ["O", 0.072, 0.2986, 0.4611], ["O", 0.8136, 0.8448, 0.4888], ["Ta", 0.4691, 0.0148, 0.0217], ["O", 0.3967, 0.6641, 0.5557], ["O", 0.6629, 0.1876, 0.7752], ["Zr", 0.5392, 0.0073, 0.4649], ["O", 0.7857, 0.4499, 0.7165], ["O", 0.0732, 0.8352, 0.9877], ["O", 0.9121, 0.834, 0.8387], ["O", 0.3043, 0.9865, 0.0518], ["Zr", 0.2524, 0.833, 0.9147], ["O", 0.3292, 0.1671, 0.735], ["O", 0.5227, 0.6728, 0.3459], ["Zr", 0.3001, 0.991, 0.6713], ["O", 0.4955, 0.008, 0.6549], ["O", 0.9414, 0.3159, 0.9361], ["Ta", 0.3812, 0.7658, 0.4283], ["O", 0.4166, 0.7739, 0.9717], ["O", 0.0527, 0.512, 0.0836], ["O", 0.2747, 0.7077, 0.3109], ["O", 0.5526, 0.1613, 0.3271], ["O", 0.0979, 0.535, 0.3647], ["O", 0.9003, 0.2282, 0.668], ["O", 0.4432, 0.9085, 0.3573], ["O", 0.4958, 0.4621, 0.0824], ["Zr", 0.5571, 0.8368, 0.7448], ["Zr", 0.2774, 0.3284, 0.8148], ["Zr", 0.501, 0.2009, 0.6871], ["O", 0.5024, 0.4006, 0.316], ["O", 0.1968, 0.9683, 0.8113], ["O", 0.323, 0.4398, 0.6948], ["O", 0.9185, 0.9926, 0.6327], ["Zr", 0.3293, 0.6133, 0.7214], ["O", 0.0632, 0.7672, 0.4296], ["Ta", 0.433, 0.2825, 0.4155], ["O", 0.943, 0.5636, 0.8294], ["O", 0.6519, 0.7513, 0.9101], ["O", 0.6794, 0.9688, 0.3447], ["O", 0.9753, 0.4739, 0.5919], ["O", 0.0083, 0.6986, 0.2009], ["Zr", 0.6732, 0.7148, 0.4499], ["Ta", 0.7967, 0.4734, 0.5436], ["O", 0.2996, 0.226, 0.2758], ["O", 0.1875, 0.6061, 0.6024], ["Zr", 0.2058, 0.1253, 0.146], ["Ta", 0.0753, 0.3533, 0.0259], ["O", 0.3647, 0.5385, 0.9015], ["Zr", 0.045, 0.6516, 0.9542], ["Zr", 0.9715, 0.3917, 0.7691], ["O", 0.5642, 0.8275, 0.5416], ["Ta", 0.1715, 0.6169, 0.2093], ["O", 0.6013, 0.982, 0.1237], ["O", 0.7859, 0.3395, 0.4683], ["Zr", 0.763, 0.6041, 0.8354], ["O", 0.1804, 0.0066, 0.2774], ["O", 0.9822, 0.0894, 0.4446], ["O", 0.3023, 0.3728, 0.4563], ["O", 0.7187, 0.9393, 0.7314], ["O", 0.6407, 0.5002, 0.9164], ["Zr", 0.5688, 0.3356, 0.9849], ["Ta", 0.8244, 0.0166, 0.4293], ["O", 0.181, 0.6882, 0.832], ["O", 0.0519, 0.0663, 0.0581], ["Ta", 0.8682, 0.8326, 0.6793], ["O", 0.9429, 0.9193, 0.3169], ["O", 0.7102, 0.5164, 0.2454], ["Zr", 0.1802, 0.3594, 0.3273], ["Ta", 0.5577, 0.5377, 0.2348], ["O", 0.2536, 0.4745, 0.204], ["Ta", 0.0458, 0.1919, 0.5774], ["Ta", 0.0542, 0.6089, 0.5201], ["Ta", 0.7914, 0.0959, 0.7256], ["O", 0.3651, 0.8293, 0.745], ["O", 0.0855, 0.2761, 0.1822], ["O", 0.5259, 0.3139, 0.5545], ["O", 0.5721, 0.6703, 0.1098], ["Ta", 0.6684, 0.1173, 0.2168], ["O", 0.6524, 0.5566, 0.5158], ["O", 0.7375, 0.715, 0.6869], ["Zr", 0.1147, 0.9512, 0.4213], ["O", 0.4694, 0.3105, 0.839], ["O", 0.8808, 0.072, 0.8652], ["O", 0.9811, 0.7229, 0.6333], ["O", 0.1277, 0.4366, 0.8748], ["Ta", 0.9176, 0.7538, 0.3258], ["O", 0.5109, 0.6554, 0.7744], ["O", 0.4062, 0.1291, 0.5016], ["O", 0.4647, 0.1755, 0.0327], ["O", 0.117, 0.2801, 0.7094], ["O", 0.2149, 0.2572, 0.9908], ["O", 0.8335, 0.9158, 0.0715], ["O", 0.8148, 0.1291, 0.29], ["O", 0.676, 0.2371, 0.0997], ["O", 0.8676, 0.6209, 0.4404], ["O", 0.7171, 0.0854, 0.5435], ["O", 0.2088, 0.6843, 0.0638], ["O", 0.8464, 0.6605, 0.0039], ["O", 0.7561, 0.7515, 0.269], ["O", 0.1619, 0.0673, 0.5686]]}, "structure_after_r2scan": {"lattice_angstrom": [[11.745, -0.128, 0.314], [-0.128, 10.843, 0.259], [0.314, 0.259, 11.076]], "sites_fractional": [["O", 0.2608, 0.8628, 0.4965], ["Ta", 0.9543, 0.9825, 0.9627], ["Zr", 0.7183, 0.7838, 0.0764], ["O", 0.5222, 0.0241, 0.8707], ["Ta", 0.5032, 0.628, 0.9552], ["O", 0.0564, 0.3018, 0.4585], ["O", 0.816, 0.8478, 0.4882], ["Ta", 0.4636, 0.9797, 0.0232], ["O", 0.4065, 0.6689, 0.5675], ["O", 0.664, 0.2064, 0.7741], ["Zr", 0.5539, 0.0284, 0.4822], ["O", 0.7906, 0.4506, 0.7374], ["O", 0.0566, 0.8493, 0.9922], ["O", 0.9325, 0.8697, 0.8168], ["O", 0.2971, 0.9765, 0.0371], ["Zr", 0.2332, 0.8426, 0.9151], ["O", 0.3242, 0.1608, 0.7138], ["O", 0.522, 0.6567, 0.3516], ["Zr", 0.2878, 0.988, 0.6503], ["O", 0.4819, 0.0092, 0.6588], ["O", 0.927, 0.3112, 0.9463], ["Ta", 0.3749, 0.7577, 0.4311], ["O", 0.4394, 0.8095, 0.9708], ["O", 0.0535, 0.4799, 0.0767], ["O", 0.3027, 0.71, 0.2913], ["O", 0.5583, 0.147, 0.3179], ["O", 0.1169, 0.5277, 0.3843], ["O", 0.8947, 0.2433, 0.6607], ["O", 0.4866, 0.8791, 0.3929], ["O", 0.4815, 0.454, 0.0974], ["Zr", 0.5534, 0.8531, 0.756], ["Zr", 0.2553, 0.3048, 0.8003], ["Zr", 0.4996, 0.1847, 0.7255], ["O", 0.496, 0.3898, 0.3415], ["O", 0.1809, 0.9717, 0.7988], ["O", 0.3288, 0.4466, 0.7183], ["O", 0.9095, 0.022, 0.6084], ["Zr", 0.3231, 0.625, 0.7389], ["O", 0.0909, 0.7511, 0.3694], ["Ta", 0.4111, 0.2543, 0.4183], ["O", 0.9444, 0.5555, 0.8567], ["O", 0.6567, 0.7524, 0.9058], ["O", 0.686, 0.9545, 0.3497], ["O", 0.9788, 0.5012, 0.6128], ["O", 0.0003, 0.6709, 0.185], ["Zr", 0.6472, 0.76, 0.4293], ["Ta", 0.8045, 0.5066, 0.5628], ["O", 0.3181, 0.2349, 0.2738], ["O", 0.1947, 0.6196, 0.6085], ["Zr", 0.2542, 0.1387, 0.1368], ["Ta", 0.0662, 0.317, 0.0243], ["O", 0.36, 0.5737, 0.926], ["Zr", 0.0327, 0.647, 0.9818], ["Zr", 0.9645, 0.3827, 0.7768], ["O", 0.5965, 0.846, 0.5788], ["Ta", 0.1748, 0.6343, 0.2279], ["O", 0.5976, 0.9512, 0.1196], ["O", 0.7849, 0.3746, 0.4856], ["Zr", 0.7731, 0.5947, 0.8571], ["O", 0.1953, 0.008, 0.2639], ["O", 0.9896, 0.0904, 0.4146], ["O", 0.2879, 0.3381, 0.4761], ["O", 0.726, 0.9401, 0.7345], ["O", 0.6223, 0.497, 0.9204], ["Zr", 0.5444, 0.3233, 0.9993], ["Ta", 0.8349, 0.022, 0.4208], ["O", 0.1682, 0.6843, 0.8479], ["O", 0.0371, 0.112, 0.0209], ["Ta", 0.8811, 0.842, 0.6671], ["O", 0.948, 0.9117, 0.308], ["O", 0.6982, 0.4944, 0.226], ["Zr", 0.1814, 0.3542, 0.331], ["Ta", 0.5542, 0.5251, 0.2411], ["O", 0.2476, 0.4863, 0.2087], ["Ta", 0.0312, 0.1786, 0.5731], ["Ta", 0.0701, 0.6241, 0.5225], ["Ta", 0.7822, 0.1099, 0.7185], ["O", 0.3505, 0.8338, 0.7544], ["O", 0.1156, 0.2594, 0.1889], ["O", 0.5211, 0.234, 0.5505], ["O", 0.5679, 0.6731, 0.1121], ["Ta", 0.6686, 0.0951, 0.2076], ["O", 0.682, 0.6052, 0.5165], ["O", 0.796, 0.694, 0.7004], ["Zr", 0.1115, 0.9446, 0.4028], ["O", 0.4461, 0.2923, 0.8635], ["O", 0.869, 0.0883, 0.8532], ["O", 0.0156, 0.7842, 0.5875], ["O", 0.1166, 0.403, 0.8661], ["Ta", 0.9165, 0.7404, 0.3097], ["O", 0.5074, 0.6695, 0.7782], ["O", 0.3819, 0.0805, 0.4699], ["O", 0.4369, 0.1459, 0.078], ["O", 0.1057, 0.2578, 0.7006], ["O", 0.2252, 0.2514, 0.9839], ["O", 0.827, 0.9393, 0.0675], ["O", 0.8073, 0.13, 0.2752], ["O", 0.6605, 0.215, 0.0805], ["O", 0.9033, 0.6207, 0.4398], ["O", 0.7227, 0.0934, 0.5326], ["O", 0.1976, 0.7048, 0.0731], ["O", 0.8411, 0.6794, 0.0106], ["O", 0.7637, 0.7441, 0.2603], ["O", 0.1472, 0.0533, 0.556]]}, "run_times": ["r²SCAN and HSE06 on the channel's crystal in our DFT code (4 atoms): 11 s on 16 vCPUs (Intel Xeon).", "melt, quench and vibrations of the glass with PET-MAD, 6 runs (104 atoms): 978 to 2,252 s each on 4 vCPUs (AMD EPYC, Intel Xeon).", "r²SCAN relaxation of the glass in our DFT code, 6 runs (104 atoms): 138 to 628 s each on 16 vCPUs (AMD EPYC, Intel Xeon).", "levels of the glass in our DFT code, once with HSE06 and twice with dielectric-dependent PBE0, 6 runs (104 atoms): 210 to 450 s each on 16 vCPUs (AMD EPYC).", "melt and quench of the insulator on the channel with PET-MAD, 10 runs (281 atoms): 1,207 to 1,515 s each on 16 vCPUs (AMD EPYC).", "r²SCAN relaxation of the stack in our DFT code, 10 runs (371 atoms): 382 to 901 s each on 16 vCPUs (AMD EPYC, Intel Xeon)."]}